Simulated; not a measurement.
{"formula": "Ba2SrO3", "space_group": "Fddd", "property": "spin–orbit splittings at the band edges", "method": {"name": "r²SCAN with spin–orbit coupling", "program": "dft", "known_error": "In our tests on 11 semiconductors with no atom heavier than tellurium, r²SCAN's split-off energies were typically 5% under the measured ones (in Carrier and Wei, arXiv:cond-mat/0403409), while its gaps are usually too narrow, and its spin splittings have had only one test against measurement (Sakano et al., arXiv:1205.3005)."}, "notes": ["The bands, and so the gap, were made self-consistent with spin–orbit coupling, with no atom moved.", "The crystal has an inversion, which with time reversal keeps every level twofold, so no band's spins are split.", "Coordinates of k are in the reciprocal axes of the conventional cell.", "The remaining notes are on the crystal's structure and ground state.", "The gap in r²SCAN is typically 20 to 30% too narrow, by our tests."], "structure": {"origin_choice": 2, "cell": {"a": 7.67, "b": 10.831, "c": 22.971}, "sites": [["Ba", "16g", 0.125, 0.125, 0.0405], ["Ba", "16g", 0.125, 0.125, 0.3771], ["Sr", "16g", 0.125, 0.125, 0.5422], ["O", "16e", 0.3887, 0.125, 0.125], ["O", "32h", 0.1187, 0.3687, 0.7116]], "relaxed_in": "r²SCAN", "starting_structure": "a calculated one from the Alexandria database"}, "values": {"r²SCAN_gap_without_the_coupling_eV": 2.7, "r²SCAN_gap_with_the_coupling_eV": 2.67, "valence_top_at": "Γ", "conduction_bottom_at": "zone-boundary point k = (0, 1, 0)", "valence_spin_splitting_meV": 0, "valence_spin_splitting_coefficient_α_eV_Å": 0, "conduction_spin_splitting_meV": 0, "conduction_spin_splitting_coefficient_α_eV_Å": 0}, "ground_state": {"method": "r²SCAN", "program": "dft", "energy_above_hull_meV_per_atom": 19, "magnetic_order": "none"}, "notes_on_the_results": {"notes": ["Without the coupling, neither edge is a threefold level that lies clear of the other bands, so no split-off energy is given."]}, "run_times": {"this_property": ["r²SCAN+SOC single point with band energies (24 atoms, 25 k-points, with a search for the band edges over many further k-points): 27 s on 16 vCPUs (AMD EPYC)."]}}